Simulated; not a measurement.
{"formula": "ScAsO4", "space_group": "I4_1/amd", "property": "point defect", "of": {"defect": "Mo on As's site"}, "method": {"name": "HSE06 supercell at one k-point, with the atoms held where r²SCAN left them after a search in PBEsol, and corrected for its size", "program": "VASP 6.6.1, with our DFT code for the band gap and the permittivities, and pydefect 0.10.1 for the correction", "known_error": "Twenty donors' levels were 0.13 eV from measured ones on average, but the eight deeper than 0.1 eV were 0.3 off and the worst 1.2."}, "notes": ["Charges from +1 to −3 were calculated, in a supercell of 72 atoms whose images lie 9.5 Å apart. There, at one mean-value k-point, away from Γ, VASP relaxed 19 defect structures with PBEsol, and then, with r²SCAN, the best at each charge that the defect held. A relaxation stops, often at its first step in the second functional, once it is predicted to gain under 4 meV more in the first or 8 meV in the second, and that gain is counted. One that runs out of steps may have up to 50 meV left. The size correction (after Kumagai and Oba) uses a static permittivity of 11.9 to 14.4 by axis.", "VASP then ran HSE06 on five of the defect's structures and on the perfect cell, with the atoms held. Those are the states that were stable in r²SCAN or might become so, with any other spin that lay lowest in PBEsol but that neither of the two could hold, and the hybrid hasn't tested any other charge. The valence-band top is the perfect cell's highest level, moved by r²SCAN's step from its k-point to the true top, and the gap of 6.0 eV is HSE06's by our DFT code.", "Where Mo has a partly filled d or f shell, its levels are less sure, since its structures and spins come from semilocal functionals, and a hybrid too can misplace such a shell.", "Each charge's spin was chosen at a k-point that splits degenerate levels, and in PBEsol unless another came close there, so a higher one may be the true one. Only the nearest neighbours are listed, so longer bonds may be left out.", "The remaining notes are on the crystal's structure and ground state.", "The gap in r²SCAN is typically 20 to 30% too narrow, by our tests."], "caution": "Some of these results are doubtful; see the notes after them.", "structure": {"origin_choice": 2, "cell": {"a": 6.725, "c": 6.119}, "sites": [["Sc", "4a", 0, 0.75, 0.125], ["As", "4b", 0, 0.25, 0.375], ["O", "16h", 0, 0.0631, 0.1918]], "relaxed_in": "r²SCAN", "starting_structure": "a calculated one from the Materials Project"}, "values": {"host_band_gap_eV": 6.0, "stable_charges": null, "transition_levels": [{"charges": "+1/0", "above_valence_band_eV": 4.18, "below_conduction_band_eV": 1.82}, {"charges": "0/-2", "above_valence_band_eV": null, "below_conduction_band_eV": null}, {"charges": "-2/-3", "above_valence_band_eV": 5.4, "below_conduction_band_eV": 0.6}]}, "ground_state": {"method": "r²SCAN", "program": "our DFT code", "energy_above_hull_meV_per_atom": 0, "magnetic_order": "none"}, "notes_on_the_results": {"notes": ["The study in r²SCAN has these doubts. The closed shell at a charge of −1 came out unstable beside a stable open one, from whose structure it wasn't started. So a lower form or spin of it may have been missed, and its energy and levels aren't settled. The hybrid ran only on its structures, so a level beside a charge of −1 isn't settled here either.", "As the Fermi level rises through the gap, the defect's charge seems to go from +1 to 0, then −2, then −3. (+1/0) lies 4.18 eV above the valence-band top and 1.82 eV below the conduction-band bottom. (0/−2) isn't settled, and came out 5.13 eV above the valence-band top and 0.87 eV below the conduction-band bottom. It takes more than one electron at once (negative U), and there the charge −1 lies 0.60 eV higher. (−2/−3) lies 5.40 eV above the valence-band top and 0.60 eV below the conduction-band bottom.", "Counting from the valence-band top, the study from r²SCAN's energies, in the same gap, has (+1/0) at 4.26 eV; (0/−2) at 5.01 eV; (−2/−3) at 5.41 eV. Not all of that study's levels are settled.", "At a charge of +1, it has 4 O at 1.76 Å, where As had 4 O at 1.68 Å. At a charge of 0, with one unpaired electron and 84% of the atoms' spin on one Mo, it has 4 O at 1.82 Å, where As had 4 O at 1.68 Å. At a charge of −2, with one unpaired electron and 80% of the atoms' spin on one Mo, it has 4 O at 1.78 to 1.92 Å, where As had 4 O at 1.68 Å, and lies 0.3 Å off the site. At a charge of −3, with two unpaired electrons and 85% of the atoms' spin on one Mo, it has 4 O at 1.86 to 2.01 Å, where As had 4 O at 1.68 Å, and lies 0.4 Å off the site.", "At a charge of +1, HSE06 leaves a force of 1.1 eV/Å, net of any in the perfect cell, on an atom, so that state might gain up to some tenths of an eV by relaxing.", "In the study in r²SCAN, the last electron at a charge of −3 is bound hardly more deeply, if at all, than one that traps itself in the perfect crystal, which gains 0.73 eV with its self-interaction avoided. So it may belong or pass to the host, and that charge may not be stable. HSE06 often makes so wide a gap too narrow, by a few tenths of an eV or, in the widest, by over 2 eV, so levels may lie further from one edge or both than is given, and one just inside the true gap may be missed."]}, "run_times": {"this_property": ["Our DFT code, r²SCAN single point (12 atoms, 4×4×4 k-mesh): 9 s on 4 vCPUs (Intel Xeon Platinum 8488C).", "Our DFT code, HSE06 single point with band energies (12 atoms, 32 k-points, bands at 1 k-point): 15 s on 16 vCPUs (AMD EPYC).", "Our DFT code, r²SCAN single point with band energies (12 atoms, 5×5×5 k-mesh, bands at 4 k-points): 7 s on 4 vCPUs (AMD EPYC).", "Our DFT code, r²SCAN DFPT Γ-point phonons, permittivity and Born charges with their ground state (12 atoms, 4×4×4 k-mesh, further k-points of its own for the field's response): 42 s on 4 vCPUs (Intel Xeon 6975P-C).", "pydefect, finite-size charge corrections, 24 runs: 2 to 3 s each on 4 vCPUs, summing to 52 s.", "Its runs, timed or not, include those on the perfect crystal, and the semilocal search for the defect's structures."]}}